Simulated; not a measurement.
{"formula": "RbMnAs", "space_group": "P4/nmm", "property": "dielectric response", "method": {"name": "r²SCAN+rVV10 finite displacements for the vibrations and the Born charges, by forces and Berry phases, and HSE06 perturbation theory for the electronic permittivity, at 0 K, in its magnetic order", "program": "dft", "known_error": "In our tests of this method on magnetic insulators in which HSE06 gave a value, most of them with a U, the electronic permittivity was typically 5% from the measured one (12 crystals, whose mean errors reached 10%), and the static one typically 7% (15, many measured at room temperature, whose mean errors reached 21%)."}, "notes": ["Perturbation theory here doesn't take r²SCAN with spin, so the electronic permittivity is HSE06's, on the same structure.", "The indices and the reflectance, at normal incidence, hold well below the gap and above the vibrations, and the polarisability is by Clausius and Mossotti's relation. A single permittivity is a mean over directions, and the single index and the reflectance follow from the mean electronic permittivity. The principal indices are listed lowest first, and the birefringence is their spread.", "Tensors have x along a and y in the plane of a and b, and a Born tensor is that of the atom at its site's listed position, with a row for each direction of the field.", "The listed frequencies are harmonic, at Γ and transverse, with each degenerate set given once. Stability away from Γ wasn't calculated.", "The remaining notes are on the crystal's structure and ground state.", "Without a U, the gap in r²SCAN+rVV10 of a compound with moments on an open d shell can be several times too narrow.", "r²SCAN+rVV10 can choose the wrong magnetic order, or give one to a crystal that really has none."], "caution": "Some of these results are doubtful; see the notes after them.", "structure": {"origin_choice": 2, "cell": {"a": 4.381, "c": 8.14}, "sites": [["Rb", "2c", 0.25, 0.25, 0.3555], ["Mn", "2a", 0.75, 0.25, 0], ["As", "2c", 0.25, 0.25, 0.8271]], "relaxed_in": "r²SCAN+rVV10", "starting_structure": "a measured one from the Crystallography Open Database"}, "values": {"static_permittivity": 9.64, "electronic_permittivity": 6.66, "ionic_permittivity": 2.98, "refractive_index": 2.58, "principal_refractive_indices": [2.289, 2.715, 2.715], "birefringence": 0.425, "reflectance_below_the_gap": 0.195, "electronic_polarisability_Å3_per_formula_unit": 12.2, "static_permittivity_tensor": [[10.6, 0, 0], [0, 10.6, 0], [0, 0, 7.63]], "electronic_permittivity_tensor": [[7.37, 0, 0], [0, 7.37, 0], [0, 0, 5.24]], "born_charges_e": [{"site": "Rb", "mean": 1.11, "tensor": [[1.03, 0, 0], [0, 1.03, 0], [0, 0, 1.28]]}, {"site": "Mn", "mean": 1.2, "tensor": [[1.67, 0, 0], [0, 1.67, 0], [0, 0, 0.26]]}, {"site": "As", "mean": -2.32, "tensor": [[-2.71, 0, 0], [0, -2.71, 0], [0, 0, -1.54]]}], "infrared_active_frequencies_cm-1": [93, 102, 199, 226], "permittivity_that_each_adds": [0.6, 0.73, 1.58, 0.06], "other_optical_frequencies_cm-1": [75, 94, 116, 158, 162, 198], "highest_polar_longitudinal_frequency_cm-1": 231}, "ground_state": {"method": "r²SCAN+rVV10", "program": "dft", "energy_above_hull_meV_per_atom": 0, "magnetic_order": "antiferromagnetic"}, "notes_on_the_results": {"notes": ["Of the 2.98 that the ions add to the mean permittivity, 1.58 comes from the vibration at 199 cm⁻¹ (kinetic energy 52% Mn and 47% As), 0.73 from that at 102 cm⁻¹ (60% Rb, 29% As and 11% Mn) and 0.60 from that at 93 cm⁻¹ (60% Rb, 22% Mn and 18% As). The polar vibrations' mean frequency, weighted by what each adds and taken over inverse squares, is 128 cm⁻¹.", "The lowest optical vibration's kinetic energy is 89% Rb, and the highest one's 64% Mn and 36% As.", "Where the gap without exact exchange is narrow or closed, as it is here, HSE06's electronic permittivity can be far off.", "Whether it has a gap depends on its magnetic state, since it is a metal in at least one other that was tried.", "The structure's symmetry forbids piezoelectricity.", "For comparison, the crystal was relaxed again and calculated wholly in PBEsol, with a U of 3.9 eV on Mn, without dispersion forces. Its volume there is 3.8% larger. Its gap on the k-mesh is then 0.92 eV. That gives a mean electronic permittivity of 7.69 and a static one of 11.5, with the lowest vibration at 72 cm⁻¹. That relaxation, and any run in PBEsol with phonons or Berry phases, count in this record's times, but not in its values."]}, "run_times": {"this_property": ["r²SCAN+rVV10 finite-difference Γ-point phonons with their ground state (12 atoms, 72 k-points, spin-polarised): 56 s on 16 vCPUs (AMD EPYC).", "r²SCAN+rVV10 single point with Berry-phase polarisation, 9 runs (12 atoms, 243 k-points, spin-polarised): 8 to 56 s each on 16 vCPUs, summing to 4.2 min.", "HSE06 single point (12 atoms, 32 k-points, spin-polarised): 25 s on 16 vCPUs (AMD EPYC).", "HSE06 DFPT permittivity and Born charges with their ground state (12 atoms, 32 k-points, 784-point k-mesh for the field's response in a reduced basis, 9-point k-mesh for the exact exchange in that response, spin-polarised): 83 min on 32 vCPUs (Intel Xeon).", "PBEsol+U single point, 2 runs (12 atoms, spin-polarised): 11 s (32 k-points) and 22 s (144 k-points) on 4 vCPUs (Intel Xeon).", "PBEsol+U relaxation (12 atoms, 64 k-points, spin-polarised, 5 steps): 29 s on 4 vCPUs (Intel Xeon).", "PBEsol+U single point with band energies (12 atoms, 144 k-points, bands at 62 k-points, spin-polarised): 12 s on 16 vCPUs (AMD EPYC).", "PBEsol+U single point with band energies, 3 runs (12 atoms, 144 k-points, spin-polarised): from 23 s (bands at 4 k-points) to 28 s (bands at 3 k-points) on 4 vCPUs, summing to 77 s.", "PBEsol+U DFPT Γ-point phonons, permittivity and Born charges with their ground state (12 atoms, 64 k-points, 300-point k-mesh for the density and further k-points of its own for the field's response, spin-polarised): 2.2 min on 32 vCPUs (Intel Xeon).", "Together these used 47 vCPU-hours."]}}